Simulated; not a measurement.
{"formula": "La3FeIn3Ge2", "space_group": "P-62m", "property": "orbital make-up of the electronic states", "method": {"name": "r²SCAN, with Löwdin's projections of the states", "program": "our DFT code", "known_error": "In our tests on 61 crystals, our DFT code and VASP agreed within 0.05 eV on a centre and 1 point on a share nine times in ten, but another choice of orbitals often changes a share by 10 to 60% of itself, and typically moves a centre by 0.1 eV, or by 0.3 for an early metal's d and 0.7 for a metal's p."}, "notes": ["Our DFT code projects the states on free atoms' orbitals, made orthogonal by Löwdin's method, and our own script averages over energy, so counts and shares are approximate.", "A shell's centre is the mean energy of the middle 80% of its filled states, over all its element's atoms, and its marks are the means around their 10% and 90% points. Its count includes its share of the bonds, so a formally empty shell has one too.", "Energies are from the Fermi level, and states are counted down to −12 eV, or −17 for La 5d, In 5s, In 5p, Ge 4s and Ge 4p. A shell may have gaps between its marks, so its centre is a mean and needn't be a level. Weight in a distant band can pull a mark far out, and the centre too.", "Densities of states are of both spins, and are converged to about 5%, except beside narrow peaks and in dips. Those at the Fermi level are averaged over about 0.1 eV, so beside a steep edge they take in its tail.", "The rest of the states lies in shells that aren't named, such as most elements' outer s, or in no orbital, as between the atoms. Most metals' empty p shells aren't projected on, so their neighbours' counts and shares take in part of that weight.", "The d shell of La is wide enough to take in part of the neighbours' states, so its weight in the filled states and at the Fermi level can be too high.", "The f shell of La is empty in the free atom, so its count is mixed in from other states, and its weight in the filled states and at the Fermi level depends much on the projection.", "These states are calculated without spin–orbit coupling, which would split In 5p.", "The remaining notes are on the crystal's structure and ground state.", "r²SCAN puts the magnetic metals Cr, Fe and Co too low in energy beside many of their compounds, so one that has been made can seem unstable, most of all where that element is among its competing phases.", "r²SCAN can give a metal moments that are too large, or that the real one lacks, and can choose the wrong order."], "caution": "The crystal's structure or ground state is in some doubt; see the notes after the results.", "values": {"filled_shells": {"La 5d": {"electrons_per_atom": 2.2, "centre_eV": -2.19, "lower_mark_eV": -6.8, "upper_mark_eV": -0.4}, "La 4f": {"electrons_per_atom": 0.2, "centre_eV": -1.5, "lower_mark_eV": -4.3, "upper_mark_eV": -0.3}, "Fe 3d": {"electrons_per_atom": 6.7, "centre_eV": -2.26, "lower_mark_eV": -3.4, "upper_mark_eV": -0.4}, "In 5s": {"electrons_per_atom": 1.1, "centre_eV": -5.66, "lower_mark_eV": -8.3, "upper_mark_eV": -2.1}, "In 5p": {"electrons_per_atom": 2.0, "centre_eV": -2.69, "lower_mark_eV": -7.2, "upper_mark_eV": -0.8}, "Ge 4s": {"electrons_per_atom": 1.3, "centre_eV": -8.3, "lower_mark_eV": -9.1, "upper_mark_eV": -4.9}, "Ge 4p": {"electrons_per_atom": 2.8, "centre_eV": -2.15, "lower_mark_eV": -4.8, "upper_mark_eV": -0.9}}, "states_at_the_fermi_level_per_eV_per_atom": 0.38, "mean_states_per_eV_per_atom_in_ranges_from_the_fermi_level": {"−1.5 to 0 eV": 0.68, "−0.3 to 0 eV": 0.48, "0 to 0.3 eV": 0.32, "0 to 1.5 eV": 0.65}, "shares_at_the_fermi_level_percent": {"La 5d": 47, "Fe 3d": 21, "In 5p": 13, "Ge 4p": 7, "La 4f": 4, "In 5s": 2, "Ge 4s": 1, "the rest": 4}, "states_at_the_fermi_level_per_eV_per_atom_of_its_element": {"La 5d": 0.55, "La 4f": 0.049, "Fe 3d": 0.73, "In 5s": 0.022, "In 5p": 0.15, "Ge 4s": 0.013, "Ge 4p": 0.13}}, "structure": {"cell": {"a": 7.591, "c": 4.469}, "sites": [["La", "3f", 0.4045, 0, 0], ["Fe", "1a", 0, 0, 0], ["In", "3g", 0.765, 0, 0.5], ["Ge", "2d", "1/3", "2/3", 0.5]], "relaxed_in": "r²SCAN", "starting_structure": "a calculated one from the Alexandria database"}, "ground_state": {"method": "r²SCAN", "program": "our DFT code", "energy_above_hull_meV_per_atom": 66, "magnetic_order": "antiferromagnetic"}, "notes_on_the_results": {"notes": ["Within 1.5 eV of the Fermi level the density of states, per eV and atom and averaged over about 0.1 eV, is highest (1.24) at the upper end of that range. Within 1.5 eV of the Fermi level it is lowest (0.31) at +0.25 eV.", "The remaining notes are on the crystal's structure and ground state.", "In its magnetic order, a distortion shifts atoms by up to 0.02 Å, which is averaged out in the structure that is given."]}, "run_times": {"this_property": ["Our DFT code, r²SCAN single point with density of states (18 atoms, 240 k-points, 17×17×17 k-mesh for the density of states, spin-polarised): 29 min on 16 vCPUs (Intel Xeon)."]}}